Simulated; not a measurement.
{"material": "amorphous SiO₂/largely crystalline HfO₂ with an oxide layer of 75% Sr and 25% Tc", "family": "dipole layers between amorphous silica and largely crystalline hafnia", "design": {"dopant": "Tc", "codopant": "Sr", "share": 75}, "added_cations_1e14_per_cm2": {"Sr": 5.44, "Tc": 1.81}, "method": "Learned potentials made this structure. NEP89 quenched the two films, and PET-MAD relaxed them, and then, with every mass set to 25 u, melted the middle of the stack at 5000 K, held it at 3200 K for 4.5 ps, cooled it to 1400 K in 9 ps and then to 100 K, and relaxed it. r²SCAN at 500 eV (PAW, Γ point, dipole correction) then relaxed it for up to 12 steps, towards 0.12 eV/Å. Atoms tagged 0 stayed where the potentials put them, and those tagged 2 moved as one body. The undoped stacks' and crystalline oxides' values were calculated beforehand in the DFT code, with the same PAW files. A threshold shift is the vacuum step of a blank, which is the same stack with a layer of HfO₂, less this stack's. In trials with Tc alone, no chain of bonds joined the silica to the hafnia in 8 of 11 cells. The shift of such a cell is that of two separate faces with the oxide between them, and not of a bonded gate stack.", "check_against_measurements": "This method missed its check: for six elements, differences between mean shifts were 0.32 V off, where 0.25 was allowed and predicting no change gives 0.44. That supports a large change's direction, and not its size. The other quantities are unchecked. Measured with Sr alone, in other stacks: the most negative of five caps of unknown dose (Kirsch et al., Applied Physics Letters, 2008), whose shifts were 0.25 to 0.6 V in size (Sivasubramani et al., VLSI Symposium 2007). No measured shift was compared for Tc.", "limits": "There is no silicon channel, gate metal or fixed charge, and the layer was put at the interface by hand. The potentials have no explicit long-range electrostatics. PET-MAD's energies favour large dipoles more than r²SCAN's do, so it probably exaggerates differences between layers. The slab's free faces can set its gap. The melt's height is fixed by an assumed volume for each oxide, which the added thickness mostly repeats.", "note": "This is one small glass. Its step scatters from glass to glass by 0.6 to 1.2 V, depending on the layer, so only the mean of many is a prediction. A state's shares are as the DFT code divides it among the atoms, and another division would give other shares.", "zero_of_the_shifts": "The blank only adds HfO₂ to HfO₂, which should shift nothing, yet its vacuum step lies 0.26 ± 0.05 V from that of the stack with no layer, for an unknown cause. So the zero of these shifts is unsure by about that much, and those from the blank were mostly more negative than the measured ones.", "threshold_shift_of_all_cells_V": {"mean": -0.883, "standard_error": 0.09, "cells": 110, "mean_from_the_stack_with_no_layer": -0.602}, "r2SCAN": {"vacuum_step_hafnia_less_silica_eV": -0.942, "slab_gap_eV": 1.095, "highest_filled_state_shares": {"O": 0.33, "Si": 0.02, "Hf": 0.0, "Tc": 0.64, "Sr": 0.0}, "lowest_empty_state_shares": {"O": 0.48, "Si": 0.0, "Hf": 0.01, "Tc": 0.5, "Sr": 0.0}, "threshold_shift_V": -0.733, "largest_force_left_eV_per_angstrom": 0.076, "dopants": {"Sr": {"effective_coordination_number": 5.66, "oxygen_bond_angstrom": 2.563, "share_of_its_oxygens_on_Si": 0.5, "share_of_its_oxygens_on_Hf": 0.5}, "Tc": {"effective_coordination_number": 4.15, "oxygen_bond_angstrom": 1.812, "share_of_its_oxygens_on_Si": 0.4, "share_of_its_oxygens_on_Hf": 0.3}}, "Si_O_Si_bridges": 42, "oxygens_on_one_Si": 13, "O_O_bonds": 1}, "structure_from_the_learned_potentials": {"cell_angstrom": [10.5, 10.5, 30.0], "elements": "O O O Si O O O Si Si Si O O O O Si O O O O O O O O O O Si Si O O O Si Si O Si O O Si O O O Si Si Si O Si O O Si O O O O O O O O Si O Si O O Si Si O Si O Si Si O Si O O O Hf O O Hf O O Hf O O O Hf O O Hf Hf Hf O O Hf Hf O O O Hf Hf O O O O O O O Hf O Hf Hf Hf O O O O O O O Hf O O Hf O O Hf O Hf O O O Hf Hf O Hf O O O O O O O O Hf Hf O O O O O Tc O Tc Sr O Sr O O O O Sr Sr O O Sr Sr O", "tags": "100111011010110110000010100110101110001000001010011100100010110000110111221221111112122221112211212222122111121212221111221121111111212112222121111111111111111111111", "positions_angstrom": [[7.968, 1.776, 17.356], [8.244, 7.063, 5.298], [1.873, 1.411, 7.118], [2.913, 4.097, 13.635], [3.049, 5.388, 12.66], [2.394, 5.99, 10.194], [1.326, 9.439, 7.387], [6.956, 5.303, 11.145], [0.151, 3.124, 9.494], [7.905, 9.722, 8.594], [6.174, 2.214, 15.597], [9.821, 8.393, 6.577], [4.772, 8.588, 14.165], [10.486, 2.721, 11.078], [4.308, 3.884, 6.507], [9.141, 9.338, 11.723], [6.971, 3.744, 11.378], [9.495, 9.501, 8.924], [7.973, 9.884, 5.383], [5.726, 4.216, 5.784], [7.394, 2.097, 5.651], [3.8, 10.243, 7.612], [1.844, 3.004, 12.965], [7.485, 3.846, 7.7], [7.394, 5.717, 9.575], [7.238, 3.66, 6.087], [0.405, 1.994, 6.867], [1.758, 3.352, 9.293], [6.758, 10.483, 10.942], [1.698, 5.361, 7.854], [2.76, 8.871, 11.366], [2.68, 9.256, 8.235], [3.917, 4.06, 10.675], [7.188, 1.003, 16.212], [9.582, 10.114, 20.354], [7.784, 0.582, 7.713], [1.443, 4.853, 6.323], [3.001, 4.612, 5.813], [4.355, 3.34, 13.832], [8.394, 4.509, 5.309], [8.338, 4.94, 8.558], [3.43, 1.327, 7.507], [1.965, 6.646, 8.793], [0.536, 7.417, 8.85], [3.969, 9.934, 13.927], [4.382, 4.26, 8.111], [9.631, 4.382, 9.449], [0.031, 8.687, 7.979], [7.431, 8.528, 7.555], [2.533, 9.49, 9.856], [0.582, 6.398, 14.669], [3.538, 9.958, 12.307], [0.649, 3.451, 6.23], [0.347, 5.81, 5.52], [7.886, 6.283, 12.059], [4.195, 2.248, 6.42], [9.213, 5.822, 5.835], [9.158, 5.789, 7.462], [4.691, 2.16, 14.959], [9.852, 1.128, 5.987], [3.736, 7.582, 11.393], [0.763, 2.02, 12.299], [8.248, 0.815, 6.159], [3.086, 7.684, 8.174], [8.273, 8.459, 6.14], [10.147, 2.132, 8.262], [3.759, 5.827, 11.227], [3.408, 3.5, 9.263], [3.798, 1.894, 8.979], [9.881, 0.521, 14.893], [6.192, 10.311, 16.695], [5.419, 5.957, 11.277], [9.217, 0.985, 22.426], [5.293, 9.821, 23.126], [4.88, 2.209, 20.7], [4.019, 2.679, 24.324], [5.492, 6.142, 22.814], [1.295, 0.593, 11.702], [9.632, 7.812, 21.893], [2.394, 4.239, 20.579], [0.708, 4.52, 19.463], [9.001, 5.888, 19.842], [6.682, 0.224, 19.248], [2.913, 7.704, 24.07], [9.6, 8.082, 18.693], [1.125, 4.355, 22.631], [5.386, 2.608, 22.784], [7.847, 0.942, 23.962], [0.455, 6.351, 22.614], [2.403, 4.648, 15.052], [8.089, 2.576, 20.17], [7.801, 0.615, 20.698], [2.673, 4.358, 23.933], [3.474, 9.659, 24.519], [9.092, 3.89, 22.19], [7.416, 6.513, 21.762], [0.054, 2.553, 22.891], [3.194, 1.066, 20.229], [6.092, 8.09, 23.615], [6.941, 5.929, 24.311], [3.879, 4.262, 22.288], [6.407, 4.327, 22.407], [3.322, 5.391, 19.125], [8.807, 9.463, 23.924], [1.218, 8.299, 23.161], [0.19, 6.256, 18.586], [0.303, 1.055, 16.06], [5.348, 9.512, 18.432], [7.789, 4.541, 20.64], [8.068, 7.563, 23.485], [1.605, 9.247, 17.243], [9.215, 2.612, 24.443], [10.364, 9.523, 14.34], [1.542, 2.688, 24.496], [1.643, 6.113, 24.375], [1.197, 0.696, 22.955], [4.09, 7.867, 18.296], [8.161, 7.85, 20.164], [6.834, 9.523, 9.83], [4.946, 6.5, 20.688], [10.304, 9.792, 22.362], [3.946, 7.732, 22.412], [4.41, 9.579, 20.383], [2.225, 0.578, 16.856], [6.23, 10.499, 24.701], [2.904, 4.278, 17.371], [6.644, 7.772, 18.856], [1.778, 2.348, 21.144], [4.682, 5.032, 17.009], [3.266, 7.787, 20.4], [5.218, 6.129, 18.69], [9.588, 5.428, 16.806], [7.979, 4.255, 23.809], [1.513, 7.55, 19.298], [6.51, 0.88, 22.397], [2.042, 6.25, 21.359], [10.019, 4.04, 14.376], [6.74, 2.694, 24.292], [9.371, 5.988, 23.821], [3.896, 0.882, 22.448], [4.098, 5.97, 24.333], [0.688, 9.415, 19.062], [2.772, 1.078, 24.094], [1.258, 0.865, 18.67], [0.934, 3.555, 16.631], [1.826, 9.651, 20.724], [1.297, 8.455, 12.03], [3.05, 2.93, 18.894], [0.295, 4.933, 15.615], [3.548, 2.223, 16.11], [10.464, 9.864, 12.454], [5.76, 2.52, 18.396], [8.282, 0.533, 15.059], [2.87, 7.652, 15.876], [7.378, 9.193, 21.53], [2.802, 10.109, 15.037], [3.844, 0.43, 18.235], [6.515, 4.676, 19.175], [9.991, 2.493, 18.334], [6.197, 8.254, 12.117], [4.794, 0.871, 13.935], [1.586, 5.92, 17.093], [5.469, 2.021, 11.542], [10.272, 6.218, 12.202], [10.181, 1.304, 13.381]]}, "structure_after_r2SCAN": {"cell_angstrom": [10.5, 10.5, 30.0], "elements": "O O O Si O O O Si Si Si O O O O Si O O O O O O O O O O Si Si O O O Si Si O Si O O Si O O O Si Si Si O Si O O Si O O O O O O O O Si O Si O O Si Si O Si O Si Si O Si O O O Hf O O Hf O O Hf O O O Hf O O Hf Hf Hf O O Hf Hf O O O Hf Hf O O O O O O O Hf O Hf Hf Hf O O O O O O O Hf O O Hf O O Hf O Hf O O O Hf Hf O Hf O O O O O O O O Hf Hf O O O O O Tc O Tc Sr O Sr O O O O Sr Sr O O Sr Sr O", "tags": "100111011010110110000010100110101110001000001010011100100010110000110111221221111112122221112211212222122111121212221111221121111111212112222121111111111111111111111", "positions_angstrom": [[8.071, 1.792, 17.193], [8.244, 7.063, 5.298], [1.873, 1.411, 7.118], [2.991, 4.131, 13.508], [3.085, 5.458, 12.595], [2.42, 5.996, 10.174], [1.326, 9.439, 7.387], [6.993, 5.348, 11.113], [0.158, 3.134, 9.475], [7.905, 9.722, 8.594], [6.294, 2.319, 15.442], [9.821, 8.393, 6.577], [4.852, 8.671, 14.081], [10.507, 2.7, 11.034], [4.308, 3.884, 6.507], [9.249, 9.207, 11.645], [7.059, 3.79, 11.325], [9.495, 9.501, 8.924], [7.973, 9.884, 5.383], [5.726, 4.216, 5.784], [7.394, 2.097, 5.651], [3.8, 10.243, 7.612], [1.958, 2.999, 12.861], [7.485, 3.846, 7.7], [7.4, 5.761, 9.537], [7.238, 3.66, 6.087], [0.405, 1.994, 6.867], [1.766, 3.362, 9.273], [6.899, 10.53, 10.938], [1.698, 5.361, 7.854], [2.836, 8.936, 11.333], [2.68, 9.256, 8.235], [3.948, 4.074, 10.653], [7.27, 1.06, 16.04], [9.656, 10.296, 20.058], [7.784, 0.582, 7.713], [1.443, 4.853, 6.323], [3.001, 4.612, 5.813], [4.462, 3.427, 13.677], [8.394, 4.509, 5.309], [8.338, 4.94, 8.558], [3.43, 1.327, 7.507], [1.965, 6.646, 8.793], [0.536, 7.417, 8.85], [4.102, 10.039, 13.795], [4.382, 4.26, 8.111], [9.629, 4.38, 9.433], [0.031, 8.687, 7.979], [7.431, 8.528, 7.555], [2.52, 9.518, 9.833], [0.729, 6.601, 14.561], [3.72, 10.023, 12.168], [0.649, 3.451, 6.23], [0.347, 5.81, 5.52], [7.9, 6.349, 12.016], [4.195, 2.248, 6.42], [9.213, 5.822, 5.835], [9.158, 5.789, 7.462], [4.814, 2.256, 14.794], [9.852, 1.128, 5.987], [3.785, 7.624, 11.307], [0.856, 2.024, 12.218], [8.248, 0.815, 6.159], [3.086, 7.684, 8.174], [8.273, 8.459, 6.14], [10.147, 2.132, 8.262], [3.801, 5.874, 11.176], [3.412, 3.501, 9.263], [3.798, 1.894, 8.979], [9.957, 0.56, 14.786], [6.241, 10.384, 16.465], [5.45, 5.978, 11.233], [9.225, 1.083, 22.142], [5.302, 9.92, 22.843], [4.859, 2.337, 20.425], [4.028, 2.777, 24.041], [5.501, 6.24, 22.53], [1.415, 0.602, 11.667], [9.663, 7.92, 21.582], [2.429, 4.327, 20.326], [0.737, 4.636, 19.22], [9.017, 5.968, 19.577], [6.665, 0.34, 19.016], [2.921, 7.803, 23.787], [9.612, 8.184, 18.441], [1.133, 4.453, 22.348], [5.395, 2.707, 22.5], [7.855, 1.04, 23.679], [0.464, 6.449, 22.33], [2.453, 4.683, 14.908], [8.076, 2.683, 19.924], [7.84, 0.717, 20.418], [2.681, 4.456, 23.65], [3.482, 9.758, 24.236], [9.102, 3.999, 21.908], [7.44, 6.603, 21.486], [0.063, 2.651, 22.607], [3.186, 1.142, 19.97], [6.1, 8.188, 23.332], [6.95, 6.028, 24.028], [3.887, 4.36, 22.005], [6.415, 4.426, 22.123], [3.366, 5.467, 18.873], [8.815, 9.561, 23.641], [1.227, 8.398, 22.878], [0.19, 6.347, 18.335], [0.363, 1.179, 15.917], [5.382, 9.583, 18.2], [7.778, 4.643, 20.376], [8.076, 7.662, 23.202], [1.64, 9.353, 16.992], [9.224, 2.71, 24.16], [10.501, 9.58, 14.267], [1.55, 2.786, 24.213], [1.651, 6.212, 24.091], [1.205, 0.794, 22.672], [4.102, 7.954, 18.043], [8.171, 7.913, 19.89], [6.849, 9.553, 9.834], [4.992, 6.585, 20.413], [10.312, 9.89, 22.079], [3.955, 7.83, 22.129], [4.476, 9.646, 20.147], [2.307, 0.682, 16.654], [6.239, 10.597, 24.418], [2.933, 4.358, 17.122], [6.67, 7.853, 18.568], [1.765, 2.442, 20.874], [4.708, 5.11, 16.743], [3.283, 7.875, 20.134], [5.242, 6.217, 18.408], [9.591, 5.587, 16.543], [7.987, 4.354, 23.526], [1.515, 7.628, 19.047], [6.518, 0.979, 22.114], [2.082, 6.343, 21.109], [10.179, 4.327, 14.025], [6.749, 2.793, 24.009], [9.38, 6.086, 23.538], [3.905, 0.981, 22.165], [4.106, 6.068, 24.049], [0.717, 9.497, 18.802], [2.78, 1.176, 23.811], [1.344, 0.943, 18.468], [0.9, 3.665, 16.414], [1.898, 9.727, 20.439], [1.429, 8.525, 12.104], [3.038, 2.998, 18.622], [0.357, 5.084, 15.421], [3.645, 2.316, 15.915], [10.549, 9.913, 12.388], [5.798, 2.608, 18.168], [8.349, 0.555, 14.893], [2.859, 7.746, 15.614], [7.462, 9.289, 21.239], [2.89, 10.262, 14.835], [3.897, 0.506, 17.999], [6.557, 4.776, 18.876], [10.076, 2.566, 18.186], [6.26, 8.288, 12.056], [4.947, 0.958, 13.79], [1.617, 6.0, 16.876], [5.579, 2.051, 11.417], [10.269, 6.325, 12.259], [10.239, 1.314, 13.264]]}, "run_times": ["melt and quench of 2 cells with the learned potential PET-MAD, 64 runs (165 atoms): 2,570 to 5,866 s each on 4 vCPUs (AMD EPYC, Intel Xeon).", "r²SCAN relaxation, 127 runs (165 atoms): 171 to 1,228 s each on 16 vCPUs (AMD EPYC, Intel Xeon).", "HSE06 single point, 4 runs (165 atoms): 699 to 2,235 s each on 16 vCPUs (AMD EPYC, Intel Xeon)."]}